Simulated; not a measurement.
{"step": "AlH(N(CH3)3)* → AlH* + N(CH3)3*", "face": "Pt(111)", "about": "Part of a network of reactions for the thermal atomic layer deposition of Pt on itself. The slab was cut from the crystal at rev-vdW-DF2's lattice (a = 3.954 Å), and is 6.8 Å thick, with its lowest 50% of atoms held. In rev-vdW-DF2's tests of this slab with Cl, CO and an adatom, a finer k-mesh than the energies' moved an energy of adsorption by up to 0.02 eV (1.5%), a wider cell (where the site was the same) by 0.03 eV (1.7%), and more held layers by 0.04 eV (2.7%), where the percentages are of those energies' mean size.", "method": "Plane-wave PAW DFT in our DFT code. rev-vdW-DF2 made the structures and vibrations, from starts that learned potentials proposed, and r²SCAN+rVV10, optB88-vdW and RPBE are single points on those structures. optB88-vdW is close kin to rev-vdW-DF2, so their agreement shows little, and RPBE has no dispersion, so it binds large fragments too weakly. A star marks what is adsorbed. Each fragment is alone in its cell on a clean face, where a film that grows is crowded and rough. Energies are electronic, with no zero-point energy unless they say so. The slab is Pt76, with its lowest 38 atoms held, in a cell of 1.29 nm² by 25 Å, with a dipole correction. Its k-mesh is 2×2 shifted for structures and 3×3 shifted for energies, which are extrapolated from a Gaussian smearing of 0.2 eV. Each energy had a search for lower electronic states. rev-vdW-DF2's also tested for a magnet, and the other methods have spin only where it found one. Wavenumbers are with the slab held still, so by the reduced mass the stretch of a bond to one of its atoms is too low, by up to about half where that atom is much the lighter. Reactants and products are each at their lowest found, and apart, from runs that aren't among those timed here. Atoms count as bonded within 1.22 times the sum of their covalent radii plus 0.1 Å, and hollows of different stacking aren't told apart.", "search": "The learned potential PET-MAD began 18 scans and 40 guesses with the bonds half made, and refined the lowest, which it also tried at 24 other places. Another learned potential climbed from 32 copies of the lowest tops. DFT tried 4 of the lowest paths, and a lower one may exist. Moves between sites and conformers are taken to be faster than the step. One calculator jumped between all these structures, which is the likely cause of any warning on its trajectory's energy.", "known_errors": ["Against 15 barriers of small molecules on Ru, Rh, Ir and NiAl, derived from measurements (three are those of functionals that match molecular beams, one of them RPBE), the mean absolute error was 0.41 eV (46% of the mean size) in rev-vdW-DF2, 0.50 (55%) in r²SCAN+rVV10, 0.35 (39%) in optB88-vdW and 0.16 (18%) in RPBE. On average rev-vdW-DF2 put the 7 from the gas 0.56 eV (77%) too low, the 5 splittings on the surface 0.29 eV (31%) too low and the 3 recombinations 0.28 eV (22%) too high. In rev-vdW-DF2, 29 differences between them of over 0.2 eV (0.87 on average) were 58% off, and 86% had the right sign. So rev-vdW-DF2 missed our pass mark (0.2 eV and 25%, with differences under 50% off and 85% right in sign). RPBE met it. Trends between faces are barely tested. No measured case had a halogen, a precursor or a large ligand, or was on Mo or a silicide.", "In all 26 whole reactions that were checked against tabulated enthalpies (of metal halides, carbonyls and RuO₄), all four methods put the way from the gaseous precursor to the film too far uphill, by a mean 1.6 to 1.9 eV a molecule (47% to 57% of the mean size). Their spread doesn't show this error, and how it's shared among the steps is unknown.", "A random 162 steps were searched again on PET-MAD alone, about three times as hard and from another seed. In rev-vdW-DF2 its top was over 0.1 eV lower (about 14% of a typical barrier) in 24, and that much higher in 11. Only 10 of the lower ones were converged saddles that lead to the products, and those were at most 0.5 eV lower.", "As a test of the program alone, VASP made r²SCAN+rVV10 single points on the same structures for 1099 steps of smaller fragments without spin. Its barriers differed from our DFT code's by a mean 0.004 eV (0.6% of their mean size), and by at most 0.03."], "outcome": "The top is a saddle that was converged on DFT's forces, with a negative curvature along its mode. DFT relaxations from its two sides gave the structures before and after it. Those could stop at 0.05 eV/Å, so either may be a shelf and no true minimum.", "top_above_the_reactants_eV": {"rev-vdW-DF2": 0.7, "r²SCAN+rVV10": 0.78, "optB88-vdW": 0.68, "RPBE": 0.58, "range": "0.20 eV, 29% of their mean size (0.10 eV without RPBE)"}, "reaction_energy_eV": {"rev-vdW-DF2": -0.17, "r²SCAN+rVV10": -0.27, "optB88-vdW": -0.13, "RPBE": 0.3, "range": "0.57 eV, 262% of their mean size (0.14 eV without RPBE)", "signs": "differ, but only by RPBE's"}, "rates": {"about": "By transition-state theory, at kT/h over the highest in free energy of the top and the two sides, with no tunnelling, diffusion or count of equivalent paths. Where two fragments meet, a constant is per site, and is to be multiplied by both coverages. The adsorbate's atoms vibrate harmonically on a rigid slab, with imaginary modes and those under 50 cm⁻¹ raised to that, which understates the entropy of what is loosely bound.", "°C": [200, 300, 400], "forward": {"rev-vdW-DF2_zero_point_change_to_the_top_eV": -0.05, "rev-vdW-DF2_prefactor_over_the_top_at_300_°C_per_s": "8.1e+12", "log10_rate_constant_per_s": {"rev-vdW-DF2": [6.0, 7.2, 8.1], "r²SCAN+rVV10": [5.1, 6.5, 7.5], "optB88-vdW": [6.1, 7.4, 8.2], "RPBE": [7.2, 8.2, 9.0], "range": [2.1, 1.7, 1.5], "range_without_RPBE": [1.0, 0.9, 0.7]}}, "backward": {"rev-vdW-DF2_zero_point_change_to_the_top_eV": -0.04, "rev-vdW-DF2_prefactor_over_the_top_at_300_°C_per_s": "3.5e+13", "log10_rate_constant_per_s": {"rev-vdW-DF2": [4.6, 6.2, 7.3], "r²SCAN+rVV10": [2.7, 4.6, 6.0], "optB88-vdW": [5.2, 6.7, 7.7], "RPBE": [10.8, 11.4, 11.7], "range": [8.1, 6.8, 5.7], "range_without_RPBE": [2.5, 2.1, 1.7]}}}, "in_rev-vdW-DF2": {"apart": {"AlH(N(CH3)3)*": "Al to 3 Pt", "AlH*": "Al to 3 Pt", "N(CH3)3*": "N to 1 Pt"}, "along_the_path": {"before": {"eV_against_the_top_on_the_structures_mesh": -0.69, "parting_Al1–N6_Å": 2.08, "bonded": "Al to 3 Pt"}, "top": {"eV_against_the_top_on_the_structures_mesh": 0.0, "parting_Al1–N6_Å": 3.3, "bonded": "Al to 3 Pt"}, "after": {"eV_against_the_top_on_the_structures_mesh": -0.52, "parting_Al1–N6_Å": 3.87, "bonded": "Al to 3 Pt; N to 1 Pt"}}, "at_the_top": {"bonds_to_the_slab_Å": {"Al1–Pt(s)": [2.44, 2.44, 2.51]}, "own_bonds_Å": {"C2–N6": 1.46, "N6–C7": 1.46, "N6–C11": 1.46, "Al1–H15": 1.58}, "bader_charge_e": 1.47, "bader_charges_e": {"Al1": 2.06, "C2": 0.32, "N6": -0.95, "C7": 0.32, "C11": 0.32}, "work_function_eV": {"clean": 5.95, "with_it": 5.21}, "d_band_centre_of_the_bonded_atoms_when_clean_eV": -2.18, "largest_move_of_a_slab_atom_Å": 0.1, "wavenumbers_cm-1": "70i 25 36 69 105 111 149 190 264 277 305 342 378 411 421 445 522 812 1011 1015 1032 1076 1081 1152 1245 1249 1380 1388 1410 1417 1422 1431 1446 1448 1454 1889 2830 2839 2846 2935 2973 2979 2981 3024 3029", "structure_Å": "Al1 0.00 0.00 1.87; C2 4.31 0.38 3.24; H3 4.88 0.38 4.19; H4 4.50 1.32 2.71; H5 4.68 -0.45 2.61; N6 2.88 0.22 3.48; C7 2.62 -1.07 4.12; H8 2.94 -1.88 3.46; H9 1.54 -1.18 4.32; H10 3.16 -1.16 5.09; C11 2.38 1.34 4.28; H12 2.54 2.28 3.72; H13 2.92 1.41 5.25; H14 1.31 1.22 4.48; H15 -0.28 -0.03 3.43; Pt(s) 0.91 -1.37 0.07; Pt(s) 0.57 1.54 0.07; Pt(s) -1.73 -0.20 0.07"}}, "doubts": ["Some of these results are doubtful; see the notes after them."], "notes_on_the_results": {"doubts": ["AlH(N(CH3)3)* has a pose 0.56 eV lower in rev-vdW-DF2 that counts as broken, though its Al–H distance is only 2.26 Å, so its energy depends on where a bond is taken to end."]}, "run_times": ["a search for a fragment's poses with the learned potential PET-MAD (91 atoms): 699 s on 16 vCPUs (AMD EPYC).", "a search for a step's saddles with the learned potential PET-MAD (91 atoms): 1,627 s on 16 vCPUs (AMD EPYC).", "rev-vdW-DF2 search for a saddle and its ends in our DFT code, with the learned potential PET-MAD choosing the steps, 2 runs (91 atoms): 1,075 to 1,686 s each on 16 vCPUs (AMD EPYC, Intel Xeon).", "rev-vdW-DF2 relaxation of a slab in our DFT code (76 atoms): 85 s on 16 vCPUs (Intel Xeon).", "rev-vdW-DF2 single point on a slab in our DFT code, with a search for lower electronic states, 3 runs (76 to 91 atoms): 26 to 728 s each on 16 vCPUs (AMD EPYC).", "r²SCAN+rVV10 single point on a slab in our DFT code, with a search for lower electronic states, 2 runs (76 to 91 atoms): 201 to 254 s each on 16 vCPUs (AMD EPYC).", "optB88-vdW single point on a slab in our DFT code, with a search for lower electronic states, 2 runs (76 to 91 atoms): 106 to 180 s each on 16 vCPUs (AMD EPYC, Intel Xeon).", "RPBE single point on a slab in our DFT code, with a search for lower electronic states, 2 runs (76 to 91 atoms): 88 to 106 s each on 16 vCPUs (Intel Xeon).", "searches for saddles and their ends with a learned potential, and not DFT (91 atoms): 23 s on one shared H100.", "rev-vdW-DF2 force constants of an adsorbate by finite differences in our DFT code, 3 runs (91 atoms): 816 to 1,140 s each on 16 vCPUs (AMD EPYC, Intel Xeon)."]}